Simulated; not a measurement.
{"formula": "CaCo2(P2O7)2", "space_group": "P1", "property": "orbital make-up of the electronic states", "method": {"name": "r²SCAN+U (U = 2.3 eV on Co), with Löwdin's projections of the states", "program": "our DFT code", "known_error": "In our tests on eleven compounds of Cr to Ni, VASP's U, which acts on other orbitals than our DFT code's, gave the d states 1 to 9 points more of the valence edge, in one made the lowest empty state another band's, and moved the d states' centre up by up to 0.4 eV and the anion's p down by up to 0.6 in the five where those were compared, while another choice of orbitals often changes a share by 10 to 60% of itself."}, "notes": ["Our DFT code projects the states on free atoms' orbitals, made orthogonal by Löwdin's method, and our own script averages over energy, so counts and shares are approximate.", "A shell's centre is the mean energy of the middle 80% of its filled states, over all its element's atoms, and its marks are the means around their 10% and 90% points. Its count includes its share of the bonds, so a formally empty shell has one too.", "What a shell has below the lowest energy that is counted, as in the 2s bands of N, O and F, is left out, so its count can be short.", "Energies are from the valence-band top, and states are counted down to −12 eV. A shell may have gaps between its marks, so its centre is a mean and needn't be a level. Weight in a distant band can pull a mark far out, and the centre too.", "The U lowers the filled states of the shell that it acts on and raises the empty ones, so these figures depend on its size.", "The shares of the highest filled and the lowest empty state are means over any states that are degenerate with them. Those within 0.3 eV can differ, since a flatter band nearby can outweigh that state.", "The rest of the states lies in shells that aren't named, such as most elements' outer s, or in no orbital, as between the atoms. Most metals' empty p shells aren't projected on, so their neighbours' counts and shares take in part of that weight.", "The empty d shell of Ca is projected on for the shares, and not for the counts.", "The d shell of Ca is wide enough to take in part of the neighbours' states, so its weight in the filled states can be too high.", "The remaining notes are on the crystal's structure and ground state.", "In our tests on oxides, the gap in r²SCAN with a U missed measured ones by 0.5 eV on average, and was about as often too wide as too narrow.", "r²SCAN+U can choose the wrong magnetic order, or give one to a crystal that really has none."], "caution": "The crystal's structure or ground state is in some doubt; see the notes after the results.", "structure": {"cell": {"a": 6.343, "b": 6.25, "c": 6.965, "alpha": 65.37, "beta": 86.14, "gamma": 81.7}, "sites": [["Ca", "1a", -0.0024, 0.0051, -0.005], ["Co", "1a", 0.1528, 0.2802, 0.3055], ["Co", "1a", 0.4518, 0.4329, 0.876], ["P", "1a", 0.2063, 0.6966, 0.4379], ["P", "1a", 0.4184, 0.0103, 0.7303], ["P", "1a", 0.6737, 0.1429, 0.3217], ["P", "1a", 0.9377, 0.563, 0.837], ["O", "1a", 0.0106, 0.6703, 0.597], ["O", "1a", 0.1343, 0.3934, 0.9643], ["O", "1a", 0.1513, 0.597, 0.2827], ["O", "1a", 0.2066, 0.1391, 0.6197], ["O", "1a", 0.201, 0.9625, 0.3012], ["O", "1a", 0.3975, 0.7501, 0.8667], ["O", "1a", 0.406, 0.5758, 0.5629], ["O", "1a", 0.4729, 0.3049, 0.2033], ["O", "1a", 0.4756, 0.1245, 0.8719], ["O", "1a", 0.5978, 0.02, 0.5626], ["O", "1a", 0.7491, 0.9543, 0.2473], ["O", "1a", 0.773, 0.4013, 0.8526], ["O", "1a", 0.8493, 0.2846, 0.3255], ["O", "1a", 0.866, 0.7602, 0.8999]], "relaxed_in": "r²SCAN+U (U = 2.3 eV on Co)", "starting_structure": "a calculated one from the Alexandria database"}, "values": {"filled_shells": {"Co 3d": {"electrons_per_atom": 6.7, "centre_eV": -4.87, "lower_mark_eV": -7.4, "upper_mark_eV": -1.4}, "P 3p": {"electrons_per_atom": 1.1, "centre_eV": -5.43, "lower_mark_eV": -9.5, "upper_mark_eV": -2.2}, "O 2p": {"electrons_per_atom": 5.1, "centre_eV": -2.98, "lower_mark_eV": -7.0, "upper_mark_eV": -0.6}}, "shares_within_0.3_eV_of_the_valence_band_top_percent": {"O 2p": 93, "Co 3d": 5, "Ca 3d": 1, "the rest": 2}, "shares_within_0.3_eV_of_the_conduction_band_bottom_percent": {"Co 3d": 74, "O 2p": 24, "P 3p": 1, "the rest": 1}, "shares_of_the_highest_filled_state_percent": {"O 2p": 94, "Co 3d": 4, "the rest": 1}, "shares_of_the_lowest_empty_state_percent": {"Co 3d": 73, "O 2p": 24, "P 3p": 1, "the rest": 2}}, "ground_state": {"method": "r²SCAN+U", "program": "our DFT code", "energy_above_hull_meV_per_atom": 49, "magnetic_order": "antiferromagnetic", "kind_of_order_is_decided_in_this_method": false}, "notes_on_the_results": {"notes": ["The remaining notes are on the crystal's structure and ground state.", "The electrons with a U may settle in several states, and this is the lowest that a search found in this cell."]}, "run_times": {"this_property": ["Our DFT code, r²SCAN+U single point with density of states, 2 runs (42 atoms, 48 k-points, 441-point k-mesh for the density of states, spin-polarised): 7.4 to 7.7 min each on 16 vCPUs (AMD EPYC).", "Of these, the runs added for the analysis of the shells (methods run: r²SCAN+U) used 2.0 vCPU-hours.", "Of these, the runs added for the analysis of the band edges (methods run: r²SCAN+U) used 2.0 vCPU-hours.", "A calculation may also rest on runs that weren't added for it."]}}